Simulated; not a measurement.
{"formula": "Sr2Al2O5", "space_group": "Ima2", "property": "point defect", "of": {"defect": "La on Sr's site"}, "method": {"name": "HSE06 supercell at one k-point, with the atoms held where r²SCAN left them after a search in PBEsol, and corrected for its size", "program": "VASP 6.6.1, with our DFT code for the band gap and the permittivities, and pydefect 0.10.1 for the correction", "known_error": "Twenty donors' levels were 0.13 eV from measured ones on average, but the eight deeper than 0.1 eV were 0.3 off and the worst 1.2."}, "notes": ["Charges from +1 to −1 were calculated, in a supercell of 90 atoms whose images lie 11.4 Å apart. There, at one mean-value k-point, away from Γ, VASP relaxed eleven defect structures with PBEsol, and then, with r²SCAN, the best at each charge that the defect held. A relaxation stops, often at its first step in the second functional, once it is predicted to gain under 4 meV more in the first or 8 meV in the second, and that gain is counted. One that runs out of steps may have up to 50 meV left. The size correction (after Kumagai and Oba) uses a static permittivity of 11 to 21 by axis.", "Where La has a partly filled d or f shell, its levels are less sure, since its structures and spins come from semilocal functionals, and a hybrid too can misplace such a shell.", "This La has its usual valence at a charge of +1, so at −1 the last electrons may be trapped on the host's atoms beside it. Only the nearest neighbours are listed, so longer bonds may be left out.", "The remaining notes are on the crystal's structure and ground state.", "The gap in r²SCAN is typically 20 to 30% too narrow, by our tests."], "caution": "Some of these results are doubtful; see the notes after them.", "structure": {"cell": {"a": 14.867, "b": 5.547, "c": 5.423}, "sites": [["Sr", "8c", 0.1116, 0.0122, 0], ["Al", "4a", 0, 0, 0.4963], ["Al", "4b", 0.25, 0.572, 0.0237], ["O", "4b", 0.25, 0.6739, 0.33], ["O", "8c", 0.0072, 0.7478, 0.2474], ["O", "8c", 0.1414, 0.0489, 0.4858]], "relaxed_in": "r²SCAN", "starting_structure": "a calculated one from the Alexandria database"}, "values": {"host_band_gap_eV": 4.57, "stable_charges": null, "transition_levels": [{"charges": "+1/-1", "above_valence_band_eV": null, "below_conduction_band_eV": null}]}, "ground_state": {"method": "r²SCAN", "program": "our DFT code", "energy_above_hull_meV_per_atom": 52, "magnetic_order": "none"}, "notes_on_the_results": {"notes": ["VASP then ran HSE06 on two of the defect's structures and on the perfect cell, with the atoms held. Those are the states that were stable in r²SCAN or might become so, with any other spin that lay lowest in PBEsol but that neither of the two could hold, and the hybrid hasn't tested any other charge. The valence-band top is the perfect cell's highest level, moved by r²SCAN's step from its k-point to the true top, and the gap of 4.6 eV is HSE06's by our DFT code.", "The study in r²SCAN has these doubts. At a charge of −1, but for the move of the conduction-band bottom to HSE06's, electrons are bound hardly more deeply than in the perfect crystal, if at all, and may lie on the host. So that charge isn't counted. Whether a charge more negative than 0 is stable isn't known, since that turns on an energy that this method can't give. The hybrid ran only on its structures, so a level beside a charge of −1 isn't settled here either.", "As the Fermi level rises through the gap, the defect's charge seems to go from +1 to −1. (+1/−1) isn't settled: at a charge of 0, the search for a trapped electron found only one that has at most a quarter of its orbital on any one atom, and whose depth this method can't give. Such a carrier can still be a small polaron that one atom shares with its neighbours. By r²SCAN or r²SCAN+rVV10, with the self-interaction taken out, most that we examined had over two thirds of their orbital on seven atoms. Whatever that state's energy, the charges +1 and −1 cross 4.18 eV above the valence-band top and 0.39 eV below the conduction-band bottom, so the donor level is at least that deep. The charge of −1 may not be stable at all, since the state at a charge of 0 may lie lower.", "Counting from the valence-band top, the study from r²SCAN's energies, in the same gap, has (+1/−1) unsettled at 4.11 eV. Not all of that study's levels are settled.", "At a charge of +1, it has 8 O at 2.36 to 2.77 Å, where Sr had 8 O at 2.48 to 2.83 Å. At a charge of −1, it has 8 O at 2.44 to 2.83 Å, where Sr had 8 O at 2.48 to 2.83 Å.", "HSE06 often makes so wide a gap too narrow, by a few tenths of an eV or, in the widest, by over 2 eV, so levels may lie further from one edge or both than is given, and one just inside the true gap may be missed."]}, "run_times": {"this_property": ["Our DFT code, r²SCAN single point (18 atoms, 36 k-points): 7 s on 4 vCPUs (AMD EPYC 9R45).", "Our DFT code, HSE06 single point (18 atoms, 32 k-points): 43 s on 16 vCPUs (Intel Xeon).", "Our DFT code, r²SCAN single point with band energies (18 atoms, 128 k-points, bands at 4 k-points): 37 s on 4 vCPUs (Intel Xeon Platinum 8259CL).", "Our DFT code, r²SCAN DFPT Γ-point phonons, permittivity and Born charges with their ground state (18 atoms, 36 k-points, further k-points of its own for the field's response): 77 s on 4 vCPUs (AMD EPYC).", "pydefect, finite-size charge corrections, 18 runs: 2 to 4 s each on 4 vCPUs (AMD EPYC), summing to 46 s.", "Its runs, timed or not, include those on the perfect crystal, and the semilocal search for the defect's structures."]}}